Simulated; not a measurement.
{"step": "H in the O vacancy + H on a nearby anion → the vacancy + H₂, in a cell of charge +2", "site": "a vacancy of O", "place": "0.8 Å into the amorphous SiO₂ from interface 1, amorphous HfO₂ under amorphous SiO₂", "stack": "amorphous HfO₂ on amorphous SiO₂", "series": ["the reactions of one O vacancy (at O83, a vacancy of O) in a stack of amorphous HfO₂ on amorphous SiO₂, by the reagent", "the step H in the O vacancy + H on a nearby anion → the vacancy + H₂, in a cell of charge +2, at the O vacancy of amorphous SiO₂ in a stack of amorphous HfO₂ on amorphous SiO₂, by its depth at interface 1, amorphous HfO₂ under amorphous SiO₂"], "model": "The clean cell has 225 atoms and is 11.0 × 11.0 Å in the plane. It repeats 12 Å of amorphous HfO₂ and 12 Å of amorphous SiO₂, with no vacuum. The periodic stack has 12 Å of amorphous HfO₂ and 12 Å of amorphous SiO₂, with two abrupt interfaces and no hydrogen. Both glasses were melted and quenched together, with walls to keep their cations from mixing, on the learned potential NEP89, and then annealed on the learned potential PET-MAD, while a restraint kept the layers from polarising along the normal. This one was chosen from 12 that r²SCAN relaxed, by their energies, gaps, built-in fields and odd coordinations. r²SCAN aged it by keeping whichever of 441 local disturbances lowered it, and relaxed its atoms and its period at a fixed area. It is one model of many possible local structures.", "method": "Plane-wave PAW DFT in our DFT code, with waves that fade out about a cutoff of 510 eV and end at 561, the one k-point (¼, ¼, ¼) and 0.01 eV of Gaussian smearing. A model of springs sketched routes for this step, with its possible partners and the sides from which they meet. PET-MAD and another learned potential followed those, and proposed 8 routes. The meta-GGA r²SCAN took a single point at each one's top, and relaxed the ends of each, with all atoms free in a fixed lattice. It ran a climbing-image nudged elastic band of five inner images on 2 of them, and the one with about the lowest top is given, with a preference for the named bonds and for low ends. The screened hybrid HSE06 then relaxed that route's ends and band again. The values in the double range-separated hybrid HISS are single points on HSE06's structures. A charge's periodic images are removed by this study's own solution of Komsa and Pasquarello's model for layered dielectrics. A band edge is the bulk's in the same functional, lined up by the potential in its layer. Every functional's start, top and end were solved with a search for lower electronic states. This is one step at one site of one model, and another mechanism can be lower. The energies have no vibrations, tunnelling or temperature.", "known_errors": "Against 10 measured activation energies of H₂'s reaction with dangling bonds and of the H's loss, with zero-point terms, HSE06 was 0.35 eV off on average (16% of their size). That missed our marks, but beat predicting no change between like cases. The others' mean misses were: HISS 0.36 eV (17%), r²SCAN 0.39 eV (18%). At the Si and Ge of a channel, its barriers counted from H₂ in the gas were on average 0.33 eV too low (21%), and its energies to free an H atom 0.48 eV too high (18%). Some of the measured barriers count from H₂ dissolved in the oxide, which could move that first error by 0.1 eV (6%) either way. Those are all in Si, SiGe, SiC or SiO₂, and no other material's, passivant's or step's energy was checked. In 162 cases drawn at random, a wider search from another seed found a top over 0.1 eV lower in r²SCAN for 11, by up to 1.05 eV (65% of its barrier). In 124 cases, VASP's r²SCAN barrier on the same structures differed by 0.01 eV on average (0.9%).", "notes": ["In HSE06 O71 has left its own site at the end, and lies 0.7 Å from the vacancy's. So the vacancy has moved, and the energies that use the end include that move.", "In HSE06 and r²SCAN the program warned that an end may lie above its minimum, which would make the barrier from it too low.", "In HSE06 and r²SCAN an atom over 5 Å away moves by over 0.4 Å between the ends, so the energies may include a change in the stack itself.", "In HSE06 the path passes a well of at least 0.20 eV, so it is more than one step, and only one of its tops was climbed.", "In HSE06 the path dips at least 0.20 eV under its start on that side of the top, so the barrier from that dip is higher.", "In r²SCAN the path passes a well of at least 0.86 eV, so it is more than one step, and only one of its tops was climbed.", "In r²SCAN the path dips at least 0.86 eV under its start on that side of the top, so the barrier from that dip is higher.", "In r²SCAN another route's start, with the reactants placed otherwise, lies 1.45 eV under this one's, so the barrier from there is that much higher.", "In r²SCAN another route's end, with the products placed otherwise, lies 0.07 eV under this one's, so the barrier from there is that much higher.", "The two paths differ in whether Hf23–O71 changes, so some of the functionals' spread may come from that."], "conventions": "The reaction energy is the end's less the start's. Each is this route's own local minimum, with the reactants or the products side by side, and their lowest form can lie well under it. Atoms keep their numbers in the clean stack, but for added ones and the site's own H, which follow those, and z runs across the layers. Each near atom is given in one periodic image, so a bond may cross the cell's edge. An IAO charge is an atom's charge in our DFT code's intrinsic atomic orbitals. This thin cell's gap is wider than the bulk's, so it can hold a carrier on atoms that it would leave in a thick layer.", "bonds_in_HSE06": {"broken": ["Hf19–O71", "Si131–H226", "Si134–H226", "O196–H227"], "formed": ["O51–Si134", "Si131–O196", "H226–H227"]}, "barrier_eV": {"HSE06": 0.36, "HISS": 0.38, "r²SCAN": 0.29}, "reverse_barrier_eV": {"HSE06": 1.07, "HISS": 1.09, "r²SCAN": 1.1}, "reaction_energy_eV": {"HSE06": -0.71, "HISS": -0.71, "r²SCAN": -0.81}, "agreement_of_the_functionals": {"spread_of_the_barrier": "0.09 eV, or 25% of HSE06's barrier", "all_give_the_reaction_energy_one_sign": true}, "paths": {"HSE06": {"distance_along_it_angstrom": [0.0, 1.6, 4.13, 5.66, 7.9, 9.87, 11.27], "uncorrected_energy_eV": [0.0, -0.18, -0.2, 0.36, -0.18, -0.62, -0.7], "lengths_angstrom": {"Hf19–O71": [2.16, 2.05, 2.16, 2.25, 2.52, 3.26, 3.2], "Hf23–H226": [2.94, 2.88, 2.64, 2.95, 3.38, 3.48, 4.21], "O51–Si134": [2.92, 1.74, 1.75, 1.76, 1.79, 1.78, 1.77], "Si131–O196": [3.3, 3.34, 3.44, 3.48, 3.19, 1.9, 1.84], "Si131–H226": [1.61, 1.47, 2.11, 2.27, 3.1, 3.16, 3.74], "Si134–H226": [1.54, 2.49, 2.76, 3.07, 4.3, 4.77, 5.34], "O196–H227": [0.99, 0.97, 2.08, 2.33, 3.37, 3.84, 3.54], "H226–H227": [3.03, 2.53, 0.96, 0.76, 0.74, 0.74, 0.74]}}, "r²SCAN": {"distance_along_it_angstrom": [0.0, 1.57, 4.03, 5.62, 7.91, 9.98, 11.06], "uncorrected_energy_eV": [0.0, -0.15, -0.86, 0.29, -0.3, -0.78, -0.81], "lengths_angstrom": {"Hf19–O71": [2.16, 2.05, 2.14, 2.26, 2.76, 3.19, 3.19], "Hf23–O71": [2.84, 3.25, 2.7, 2.73, 2.32, 2.14, 2.14], "Hf23–H226": [2.95, 2.9, 2.56, 2.92, 3.33, 3.54, 4.21], "O51–Si134": [2.87, 1.74, 1.76, 1.76, 1.79, 1.78, 1.78], "Si131–O196": [3.31, 3.35, 3.41, 3.48, 3.08, 1.86, 1.85], "Si131–H226": [1.6, 1.47, 2.29, 2.31, 3.07, 3.25, 3.72], "Si134–H226": [1.54, 2.48, 2.8, 3.07, 4.28, 4.85, 5.32], "O196–H227": [1.0, 0.98, 2.13, 2.32, 3.32, 3.74, 3.52], "H226–H227": [3.03, 2.28, 1.2, 0.76, 0.74, 0.74, 0.74]}}}, "hydrogen's_vibrations_in_r²SCAN": {"moving_atoms_with_all_others_held": ["H226", "H227"], "harmonic_modes_per_cm": {"start": [668, 869, 1145, 1194, 2218, 3071], "top": ["196i", 492, 579, 729, 947, 4031], "end": [235, 273, 342, 400, 410, 4373]}, "zero_point_energy_to_add_eV": {"barrier": {"H": -0.148, "D": -0.105}, "reverse_barrier": {"H": 0.046, "D": 0.033}, "reaction_energy": {"H": -0.194, "D": -0.137}}}, "rates": {"about": "Estimates as (kT/h) exp(−barrier/kT), with any zero-point term above, and with no entropy or tunnelling. They are for atoms that already lie as at that end, so the supply of a reactant isn't in them. A barrier under 0.15 eV has none, nor has a path with no top between its ends, or an end that is held or that lies over a dip. The isotope ratio is from the harmonic partition functions of the modes above. An error of 0.1 eV is a factor of 18 at 125 °C, and of 6 at 400 °C.", "reverse at 125 °C": {"log10_per_second": {"HSE06": -1.2, "HISS": -1.5, "r²SCAN": -1.6}, "spread_in_decades": 0.4, "rate_over_that_with_D_for_every_moving_H": 1.2}, "reverse at 400 °C": {"log10_per_second": {"HSE06": 4.8, "HISS": 4.6, "r²SCAN": 4.6}, "spread_in_decades": 0.2, "rate_over_that_with_D_for_every_moving_H": 1.4}}, "electrons_in_HSE06": {"gap of amorphous HfO₂, eV": 5.55, "start": {"iao_charges": {"H226": -0.23, "H227": 0.42, "Si131": 1.72, "Si134": 1.72, "Hf23": 1.59, "O196": -0.74}, "localised orbitals over the valence edge of amorphous HfO₂": [{"eV": 5.56, "spin": "both", "filling": 0.0, "largest_shares": {"Si134": 0.07, "H226": 0.06, "Si131": 0.04, "Hf11": 0.04}}]}, "top": {"iao_charges": {"H226": 0.08, "H227": -0.01, "Si131": 1.8, "Si134": 1.79, "Hf23": 1.6, "O196": -0.9}, "localised orbitals over the valence edge of amorphous HfO₂": [{"eV": 4.81, "spin": "both", "filling": 0.0, "largest_shares": {"Si131": 0.35, "H227": 0.12, "H226": 0.09, "O61": 0.09}}]}, "end": {"iao_charges": {"H226": 0.03, "H227": -0.04, "Si131": 1.77, "Si134": 1.79, "Hf23": 1.61, "O196": -0.81}, "localised orbitals over the valence edge of amorphous HfO₂": [{"eV": 4.93, "spin": "both", "filling": 0.0, "largest_shares": {"Si134": 0.3, "O51": 0.11, "O196": 0.11}}]}}, "ends_in_HSE06": {"start": [{"atom": "H226", "bonds_angstrom": {"Si134": 1.536, "Si131": 1.609}, "bond_angles_degrees": [133.8]}, {"atom": "H227", "bonds_angstrom": {"O196": 0.993}}, {"atom": "Si131", "bonds_angstrom": {"O71": 1.565, "O61": 1.588, "O76": 1.603, "H226": 1.609}, "bond_angles_degrees": [91.5, 98.4, 108.4, 112.6, 119.5, 120.3]}, {"atom": "Si134", "bonds_angstrom": {"H226": 1.536, "O95": 1.562, "O58": 1.569, "O196": 1.718}, "bond_angles_degrees": [91.3, 101.4, 105.5, 110.3, 117.9, 123.9]}, {"atom": "Hf23", "bonds_angstrom": {"O77": 1.947, "O161": 1.975, "O47": 2.008, "O193": 2.057, "O180": 2.174, "O71": 2.805}}, {"atom": "O196", "bonds_angstrom": {"H227": 0.993, "Si134": 1.718, "Si155": 1.875}, "bond_angles_degrees": [106.0, 117.5, 134.9]}], "end": [{"atom": "H226", "bonds_angstrom": {"H227": 0.745}}, {"atom": "H227", "bonds_angstrom": {"H226": 0.745}}, {"atom": "Si131", "bonds_angstrom": {"O71": 1.572, "O61": 1.608, "O76": 1.618, "O196": 1.842}, "bond_angles_degrees": [98.9, 104.2, 109.0, 109.4, 114.9, 118.7]}, {"atom": "Si134", "bonds_angstrom": {"O95": 1.579, "O58": 1.587, "O196": 1.747, "O51": 1.773}, "bond_angles_degrees": [97.3, 102.5, 104.9, 106.9, 114.1, 131.1]}, {"atom": "Hf23", "bonds_angstrom": {"O161": 1.938, "O47": 2.035, "O193": 2.097, "O77": 2.129, "O71": 2.142, "O180": 2.182}}, {"atom": "O196", "bonds_angstrom": {"Si134": 1.747, "Si131": 1.842, "Si155": 1.856}, "bond_angles_degrees": [111.2, 118.5, 124.1]}]}, "near_atoms_in_HSE06_angstrom": {"start": {"H227": [-1.5, -0.37, 2.28], "H226": [-1.2, -0.89, -0.69], "Si131": [-0.08, -2.05, -0.67], "O76": [0.98, -1.32, 0.29], "O196": [-1.52, 0.09, 1.4], "Si155": [-0.77, 1.79, 1.69], "O71": [0.1, -1.96, -2.22], "O161": [-1.12, 1.33, -1.91], "O200": [0.76, 1.72, 2.13], "O192": [-1.06, 2.54, 0.37], "Si134": [-2.46, -0.62, 0.15], "O61": [-0.71, -3.35, -0.01], "Si148": [2.59, -1.63, 0.02], "O58": [-3.25, 0.49, -0.63], "O209": [2.77, -1.48, -1.55], "O95": [-3.09, -2.05, 0.24], "Hf23": [-1.34, 0.11, -3.45], "O47": [0.65, 0.12, -3.72], "Hf19": [1.9, -1.49, -3.31], "O182": [-1.66, 2.16, 2.95], "O180": [-3.16, -0.9, -2.8], "Si122": [-0.06, -4.49, 0.98], "O93": [-1.4, -0.19, 4.11], "O44": [2.88, 3.64, -0.43], "Si153": [-4.18, 0.06, -1.98], "O210": [2.46, 2.73, -3.15], "O51": [-5.02, 0.04, 1.37], "O111": [-3.04, -1.92, 3.18], "Si121": [-2.31, 1.17, 4.05], "O193": [-1.54, -1.64, -4.51], "Si129": [4.9, 0.1, 0.16], "Si123": [-1.99, -1.7, 4.39], "O168": [-3.68, 0.6, 3.53], "O77": [-2.33, 1.25, -4.68], "O164": [-5.47, -0.55, -1.2]}, "top, those over 0.1 Å from the start": {"H227": [0.0, 0.0, 0.0], "H226": [-0.36, 0.23, -0.63], "Si131": [0.12, -1.98, -0.42], "O76": [1.27, -1.52, 0.58], "O196": [-1.85, 0.23, 1.4], "Si155": [-1.01, 1.67, 1.71], "O71": [0.07, -1.73, -1.96], "O200": [0.55, 1.61, 2.15], "O192": [-1.16, 2.6, 0.44], "Si134": [-3.12, -0.32, 0.58], "O61": [-0.72, -3.16, 0.21], "Si148": [2.83, -1.77, 0.13], "O58": [-3.32, 0.56, -0.74], "O209": [2.81, -1.56, -1.44], "O95": [-3.14, -1.87, 0.17], "O182": [-1.76, 2.19, 3.03], "O93": [-1.44, -0.16, 4.33], "O44": [2.88, 3.55, -0.48], "O51": [-4.7, 0.01, 1.3], "O111": [-3.19, -1.82, 3.21], "Si121": [-2.3, 1.19, 4.16], "Si129": [5.01, 0.09, 0.08], "O168": [-3.73, 0.66, 3.72]}, "end, those over 0.1 Å from the start": {"H227": [1.3, 1.06, -0.95], "H226": [1.69, 1.63, -0.66], "Si131": [-0.33, -1.44, 0.02], "O76": [1.09, -1.04, 0.68], "O196": [-1.41, -0.24, 0.91], "Si155": [-0.85, 1.44, 1.47], "O71": [-0.57, -1.13, -1.5], "O161": [-1.19, 1.64, -2.13], "O200": [0.53, 1.56, 2.26], "O192": [-0.97, 2.46, 0.29], "Si134": [-3.09, -0.47, 0.48], "O61": [-0.71, -2.94, 0.47], "Si148": [2.57, -1.54, 0.18], "O58": [-3.26, 0.51, -0.76], "O209": [2.56, -1.39, -1.41], "O95": [-3.22, -2.0, 0.12], "Hf23": [-1.27, 0.01, -3.18], "O47": [0.71, 0.07, -3.65], "Hf19": [2.07, -1.44, -3.29], "O182": [-2.11, 1.58, 2.45], "O180": [-3.21, -0.95, -2.87], "Si122": [-0.09, -4.32, 1.07], "O93": [-1.46, -0.26, 4.27], "O44": [2.93, 3.52, -0.45], "O51": [-4.58, -0.01, 1.33], "O111": [-3.27, -1.79, 3.14], "Si121": [-2.29, 1.09, 3.98], "O193": [-1.46, -1.67, -4.42], "Si129": [5.02, 0.09, 0.12], "Si123": [-2.11, -1.76, 4.31], "O168": [-3.84, 0.71, 4.03], "O77": [-2.3, 1.16, -4.65]}}, "other_routes_in_r²SCAN": ["Its top lies 0.00 eV over the given one's, and in it Si134–H226 doesn't change as named."], "run_times": ["r²SCAN relaxation in our DFT code (225 atoms): 109 s on 16 vCPUs (AMD EPYC).", "r²SCAN single point with a search for lower states in our DFT code, 4 runs (225 to 226 atoms): 203 to 696 s each on 16 vCPUs (AMD EPYC, Intel Xeon).", "sketches of the reaction's routes from a model of springs: 6 s on 2 vCPUs (AMD EPYC).", "searches for saddles and their ends with a learned potential, and not DFT (226 atoms): 98 s on one shared H100.", "r²SCAN single point in our DFT code, 8 runs (226 atoms): 91 to 215 s each on 16 vCPUs (AMD EPYC, AMD EPYC 9755, Intel Xeon, Intel Xeon Platinum 8259CL).", "r²SCAN relaxation of a reaction's end in our DFT code, 18 runs (226 atoms): 128 to 526 s each on 16 vCPUs (AMD EPYC, AMD EPYC 9755, Intel Xeon).", "search of the reaction's routes with the learned potential PET-MAD (226 atoms): 842 s on 16 vCPUs (Intel Xeon).", "r²SCAN elastic band in our DFT code, 2 runs (226 atoms): 2,264 to 2,621 s each on 16 vCPUs (AMD EPYC, Intel Xeon).", "HSE06 relaxation in our DFT code (225 atoms): 633 s on 16 vCPUs (AMD EPYC).", "HSE06 single point with a search for lower states in our DFT code (225 atoms): 48 s on one H200.", "HSE06 relaxation of a reaction's end in our DFT code, 2 runs (226 atoms): 22 to 23 s each on one H100.", "HSE06 elastic band in our DFT code (226 atoms): 202 s on one H100.", "HSE06 single point with a search for lower states in our DFT code, 3 runs (226 atoms): 47 to 49 s each on one H100.", "HISS single point with a search for lower states in our DFT code, 3 runs (226 atoms): 64 to 67 s each on one H100.", "HISS single point with a search for lower states in our DFT code (225 atoms): 75 s on one H200.", "r²SCAN displacements of hydrogen in our DFT code, 3 runs (226 atoms): 345 to 411 s each on 16 vCPUs (AMD EPYC, Intel Xeon)."]}